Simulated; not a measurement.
{"formula": "Ru2MnGa", "space_group": "Fm-3m", "property": "vacancy", "of": {"defect": "Ru vacancy", "charge": 0}, "method": {"name": "r²SCAN supercell, relaxed in a fixed cell", "program": "dft", "known_error": "In 25 pure metals the vacancy's energy was 0.3 eV from the measured one on average and up to 1.1 eV off; no alloy or metallic compound was checked, and of magnetic compounds only two oxides, whose O vacancies were 0.3 and 0.9 eV too high."}, "notes": ["It is in an antiferromagnetic supercell of 56 atoms that repeats every 9.4 Å.", "In the compound the chemical potential of Ru is at most its element's, and wherever it is lower, the vacancy costs less by as much.", "The remaining notes are on the crystal's structure and ground state.", "r²SCAN can give a metal moments that are too large, or that the real one lacks, and can choose the wrong order."], "values": {"formation_energy_with_its_atom_put_in_its_element_eV": 1.71, "the_same_with_no_atom_moved_eV": 2.0, "element_as": "hcp Ru (space group P6_3/mmc)", "change_of_net_moment_muB": 0.5}, "structure": {"cell": {"a": 5.958}, "sites": [["Ru", "8c", 0.25, 0.25, 0.25], ["Mn", "4a", 0, 0, 0], ["Ga", "4b", 0.5, 0.5, 0.5]], "relaxed_in": "r²SCAN", "starting_structure": "a calculated one from the Materials Cloud three-dimensional crystals database, as copied in the data set Massive Atomic Diversity"}, "ground_state": {"method": "r²SCAN", "program": "dft", "energy_above_hull_meV_per_atom": 0, "magnetic_order": "antiferromagnetic"}, "notes_on_the_results": {"notes": ["Relaxing moves the nearest atoms: 4 Mn by 0.09 Å inwards; 4 Ga by 0.13 Å inwards; 6 Ru by 0.05 Å outwards.", "A learned potential (PET-OMat) gave DFT its first guess, and found no other low minimum by pushing the atoms around this vacancy."]}, "run_times": {"this_property": ["The learned potential PET-OMat, relaxations of a supercell with a vacancy (55 atoms, 1 defect position): 21 s on 16 vCPUs (AMD EPYC).", "r²SCAN relaxation in a fixed cell, 2 runs (3×3×3 k-mesh, spin-polarised, 4 steps): 55 s (55 atoms) and 65 s (56 atoms) on 16 vCPUs (AMD EPYC).", "r²SCAN single point, 3 runs (spin-polarised): from 12 s (8 atoms, 1,512 k-points) to 3.8 min (55 atoms, 6×6×6 k-mesh) on 16 vCPUs (AMD EPYC), summing to 4.9 min.", "r²SCAN single point (8 atoms, 189 k-points, spin-polarised): 12 s on 4 vCPUs (AMD EPYC).", "Together these used 1.9 vCPU-hours.", "Its runs, timed or not, include those on the perfect crystal, but not any shared ones behind its element's energy."]}}